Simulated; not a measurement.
{"formula": "AlAs", "space_group": "P6_3/mmc", "property": "Seebeck coefficient against doping and temperature", "of": {"carriers": "holes"}, "method": {"name": "Boltzmann equation at a constant relaxation time, on HSE06's bands with spin–orbit coupling, as our own script fitted them to its levels and r²SCAN's", "program": "The DFT code and BoltzTraP2 26.3.1", "known_error": "In our tests on five undoped semimetals at 300 K, it had the wrong sign in two, and missed the measured coefficients by 8 to 79 μV/K, while it gave another, Fe₂VAl, a false gap of about 1 eV. In later tests with the DFT code on ScAs and WSi₂, whose bands overlap by over 1 eV, it had the right signs, and missed their small coefficients by up to 7 μV/K. Our only test on a doped crystal whose bands overlap by over 0.1 eV in r²SCAN was Cu₃SbSe₄, which is really a semiconductor, and there it missed measured coefficients by up to 370 μV/K."}, "notes": ["Each mass is that of one parabolic band with as many holes and the same conductivity or Seebeck coefficient. Those are of the holes alone, and count the undoped crystal's own among them.", "The values without an axis are for grains of all orientations side by side.", "While one sign of carrier conducts, the coefficient depends on how the relaxation time changes with energy, and not on its length. The second set of values has scattering in proportion to the density of states, which in doped crystals missed measurements by more, nearly always falling short, and sometimes had the wrong sign. Among undoped semimetals it had the measured sign in CoSi, NbP, NbAs, TaAs and ScAs, but on r²SCAN's bands not in Fe₂VAl.", "Doping only moves the Fermi level in the static crystal's bands, which is crude at 10²¹ per cm³. Phonon drag and polarons are left out, and whether the crystal can be so doped or so heated isn't calculated.", "The remaining notes are on the crystal's structure and ground state.", "A real form can lie above another if it is made at high pressure or temperature. DFT can also misrank two forms, as r²SCAN puts rutile above anatase, and hcp Co above bcc."], "caution": "Some of these results are doubtful; see the notes after them.", "values": {"seebeck_coefficient_microvolt_per_K": null}, "structure": {"cell": {"a": 3.761, "c": 5.902}, "sites": [["Al", "2a", 0, 0, 0], ["As", "2c", "1/3", "2/3", 0.25]], "relaxed_in": "r²SCAN", "starting_structure": "a calculated one from the Materials Project"}, "ground_state": {"method": "r²SCAN", "program": "dft", "energy_above_hull_meV_per_atom": 318, "magnetic_order": "none"}, "notes_on_the_results": {"notes": ["The interpolation misses further points by about 16 meV and puts a band edge 88 meV beyond every calculated level, which is more than our check allows. So the figures are only a guide, and aren't counted as this crystal's values.", "The bands are r²SCAN's, corrected by a fit to HSE06's own levels at 68 k-points. Near the edges the fit misses a point that is left out of it by about 5 meV, on average.", "The bands have an overlap of 2.51 eV, against an overlap of 2.22 eV in r²SCAN with spin–orbit coupling. A narrow gap or an overlap can change much with the method, and these results with it.", "Within 0.3 eV of their top, the valence bands have maxima at Γ (one valley).", "BoltzTraP2 interpolated the bands from 692 k-points that symmetry leaves distinct, and misses further points in and around the overlap by about 16 meV.", "If the real crystal has a gap, even HSE06 may leave it too narrow or closed, since the structure was relaxed without one, which can move the bonds that set it.", "The undoped crystal's own electrons and holes change the coefficient by 10 μV/K or more up to 10²⁰ per cm³ at 300 K, up to 10²¹ at 600 K and up to 10²¹ at 900 K, and the second set's often at heavier doping and lower temperature too. Those values, of which some even have their sign reversed, hang on the overlap, and on giving electrons and holes the same relaxation time.", "The undoped values hang on the overlap, and the coefficient above all on the assumption that electrons and holes have the same relaxation time. At 900 K the two sets disagree even in its sign, so the bands alone don't settle it.", "The highest power factor is sought among the dopings of 10¹⁷ to 10²¹ per cm³ that give the coefficient the carriers' own sign, and leave the Fermi level within 0.5 eV of the overlap. At 300, 600 and 900 K it is still rising at one of those limits. At 300, 600 and 900 K its coefficient is under 100 μV/K in size, so the carriers' own conduction of heat would leave a poor thermoelectric.", "The remaining notes are on the crystal's structure and ground state.", "The crystal lies 318 meV per atom above another structure of this formula, a measured one (COD 1540257) in space group F-43m."]}, "run_times": {"this_property": ["r²SCAN+SOC single point with band energies, 5 runs (4 atoms, 847 k-points): from 10 s (bands at 19 k-points) to 17 s (bands at 56 k-points) on 4 vCPUs (AMD EPYC), summing to 65 s.", "r²SCAN+SOC single point with band energies, 3 runs (4 atoms, 847 k-points): from 7 s (bands at 149 k-points) to 15 s (bands at 287 k-points) on 16 vCPUs (AMD EPYC), summing to 34 s.", "Gaussian-process model of a hybrid's correction to the bands, 3 runs: 2 s each on 4 vCPUs (AMD EPYC), summing to 6 s.", "HSE06+SOC single point with band energies, 2 runs (4 atoms, 144 k-points, light settings): 42 s (bands at 20 k-points) and 46 s (bands at 27 k-points) on 16 vCPUs (AMD EPYC).", "BoltzTraP2, band interpolation and Boltzmann transport (4 atoms, 7 bands, 692 irreducible k-points): 89 s on 4 vCPUs (AMD EPYC).", "BoltzTraP2, band interpolation and search for valleys (4 atoms, 7 bands, 692 irreducible k-points): 70 s on 4 vCPUs (AMD EPYC).", "Together these used 48 vCPU-minutes."]}}